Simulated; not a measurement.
{"formula": "UCuPO", "space_group": "P4/nmm", "property": "orbital make-up of the electronic states", "method": {"name": "r²SCAN, with Löwdin's projections of the states", "program": "our DFT code", "known_error": "In our tests on 61 crystals, our DFT code and VASP agreed within 0.05 eV on a centre and 1 point on a share nine times in ten, but another choice of orbitals often changes a share by 10 to 60% of itself, and typically moves a centre by 0.1 eV, or by 0.3 for an early metal's d and 0.7 for a metal's p."}, "notes": ["Our DFT code projects the states on free atoms' orbitals, made orthogonal by Löwdin's method, and our own script averages over energy, so counts and shares are approximate.", "A shell's centre is the mean energy of the middle 80% of its filled states, over all its element's atoms, and its marks are the means around their 10% and 90% points. Its count includes its share of the bonds, so a formally empty shell has one too.", "What a shell has below the lowest energy that is counted, as in the 2s bands of N, O and F, is left out, so its count can be short.", "Energies are from the valence-band top, and states are counted down to −12 eV. A shell may have gaps between its marks, so its centre is a mean and needn't be a level. Weight in a distant band can pull a mark far out, and the centre too.", "In reality the 5f states of U are much changed by spin–orbit coupling and by correlation, which are left out, so their figures are only a rough guide.", "The shares of the highest filled and the lowest empty state are means over any states that are degenerate with them. Those within 0.3 eV can differ, since a flatter band nearby can outweigh that state.", "The rest of the states lies in shells that aren't named, such as most elements' outer s, or in no orbital, as between the atoms. Most metals' empty p shells aren't projected on, so their neighbours' counts and shares take in part of that weight.", "The d shell of U is wide enough to take in part of the neighbours' states, so its weight in the filled states can be too high.", "The remaining notes are on the crystal's structure and ground state.", "A partly filled 5f shell has several states in r²SCAN, and a calculation can end in one that is up to 0.1 eV per atom above the lowest, with another gap and another ranking of the magnetic orders.", "The ground state's moments on uranium are the spins alone, without the orbital moments that spin–orbit coupling brings. The real moments on uranium, and their order, may be quite different, or they may vanish.", "r²SCAN puts the filled 5f levels of uranium too high and the empty ones too low, so the real gap may be much wider than r²SCAN's.", "With spin–orbit coupling a gap in r²SCAN is usually too narrow, so it needn't be nearer the real one than the gap without.", "r²SCAN can choose the wrong magnetic order, or give one to a crystal that really has none."], "structure": {"origin_choice": 2, "cell": {"a": 3.787, "c": 8.282}, "sites": [["U", "2c", 0.25, 0.25, 0.3355], ["Cu", "2a", 0.75, 0.25, 0], ["P", "2c", 0.25, 0.25, 0.8282], ["O", "2b", 0.75, 0.25, 0.5]], "relaxed_in": "r²SCAN", "starting_structure": "a measured one from the Crystallography Open Database"}, "values": {"filled_shells": {"U 6d": {"electrons_per_atom": 1.9, "centre_eV": -5.03, "lower_mark_eV": -9.1, "upper_mark_eV": -1.3}, "U 5f": {"electrons_per_atom": 2.9, "centre_eV": -1.13, "lower_mark_eV": -4.8, "upper_mark_eV": -0.4}, "Cu 3d": {"electrons_per_atom": 9.7, "centre_eV": -3.67, "lower_mark_eV": -5.1, "upper_mark_eV": -2.0}, "P 3p": {"electrons_per_atom": 3.9, "centre_eV": -3.8, "lower_mark_eV": -6.3, "upper_mark_eV": -1.2}, "O 2p": {"electrons_per_atom": 4.6, "centre_eV": -5.39, "lower_mark_eV": -6.6, "upper_mark_eV": -3.8}}, "shares_within_0.3_eV_of_the_valence_band_top_percent": {"U 5f": 86, "P 3p": 5, "U 6d": 4, "Cu 3d": 2, "O 2p": 1, "the rest": 1}, "shares_within_0.3_eV_of_the_conduction_band_bottom_percent": {"U 5f": 81, "P 3p": 5, "U 6d": 5, "O 2p": 2, "Cu 3d": 2, "the rest": 4}, "shares_of_the_highest_filled_state_percent": {"U 5f": 99, "U 6d": 1}, "shares_of_the_lowest_empty_state_percent": {"U 5f": 53, "U 6d": 31, "Cu 3d": 4, "O 2p": 1, "the rest": 11}}, "ground_state": {"method": "r²SCAN", "program": "our DFT code", "energy_above_hull_meV_per_atom": 0, "magnetic_order": "antiferromagnetic"}, "run_times": {"this_property": ["Our DFT code, r²SCAN single point with density of states (8 atoms, 256 k-points, 1,575-point k-mesh for the density of states, spin-polarised): 30 s on 16 vCPUs (AMD EPYC)."]}}